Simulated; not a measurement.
{"formula": "MnPt9Cu2", "space_group": "P4/mmm", "property": "orbital make-up of the electronic states", "method": {"name": "r²SCAN, with Löwdin's projections of the states", "program": "our DFT code", "known_error": "In our tests on 61 crystals, our DFT code and VASP agreed within 0.05 eV on a centre and 1 point on a share nine times in ten, but another choice of orbitals often changes a share by 10 to 60% of itself, and typically moves a centre by 0.1 eV, or by 0.3 for an early metal's d and 0.7 for a metal's p."}, "notes": ["Our DFT code projects the states on free atoms' orbitals, made orthogonal by Löwdin's method, and our own script averages over energy, so counts and shares are approximate.", "A shell's centre is the mean energy of the middle 80% of its filled states, over all its element's atoms, and its marks are the means around their 10% and 90% points. Its count includes its share of the bonds, so a formally empty shell has one too.", "Energies are from the Fermi level, and states are counted down to −12 eV. A shell may have gaps between its marks, so its centre is a mean and needn't be a level. Weight in a distant band can pull a mark far out, and the centre too.", "Densities of states are of both spins, and are converged to about 5%, except beside narrow peaks and in dips. Those at the Fermi level are averaged over about 0.1 eV, so beside a steep edge they take in its tail.", "The rest of the states lies in shells that aren't named, such as most elements' outer s, or in no orbital, as between the atoms. Most metals' empty p shells aren't projected on, so their neighbours' counts and shares take in part of that weight.", "These states are calculated without spin–orbit coupling, which would split Pt 5d.", "The remaining notes are on the crystal's structure and ground state.", "r²SCAN can give a metal moments that are too large, or that the real one lacks, and can choose the wrong order."], "values": {"filled_shells": {"Mn 3d": {"electrons_per_atom": 5.5, "centre_eV": -2.97, "lower_mark_eV": -5.4, "upper_mark_eV": -1.0}, "Pt 5d": {"electrons_per_atom": 9.0, "centre_eV": -3.47, "lower_mark_eV": -6.0, "upper_mark_eV": -0.9}, "Cu 3d": {"electrons_per_atom": 9.7, "centre_eV": -2.34, "lower_mark_eV": -4.2, "upper_mark_eV": -0.9}}, "states_at_the_fermi_level_per_eV_per_atom": 0.82, "mean_states_per_eV_per_atom_in_ranges_from_the_fermi_level": {"−1.5 to 0 eV": 1.26, "−0.3 to 0 eV": 0.68, "0 to 0.3 eV": 0.86, "0 to 1.5 eV": 0.44}, "shares_at_the_fermi_level_percent": {"Pt 5d": 76, "Cu 3d": 6, "Mn 3d": 2, "the rest": 16}, "states_at_the_fermi_level_per_eV_per_atom_of_its_element": {"Mn 3d": 0.23, "Pt 5d": 0.83, "Cu 3d": 0.29}}, "structure": {"cell": {"a": 3.882, "c": 11.63}, "sites": [["Mn", "1a", 0, 0, 0], ["Pt", "1c", 0.5, 0.5, 0], ["Pt", "2e", 0, 0.5, 0.5], ["Pt", "2h", 0.5, 0.5, 0.3343], ["Pt", "4i", 0, 0.5, 0.169], ["Cu", "2g", 0, 0, 0.3359]], "relaxed_in": "r²SCAN", "starting_structure": "a calculated one from the Alexandria database"}, "ground_state": {"method": "r²SCAN", "program": "our DFT code", "energy_above_hull_meV_per_atom": 3, "magnetic_order": "antiferromagnetic"}, "notes_on_the_results": {"notes": ["Within 1.5 eV of the Fermi level the density of states, per eV and atom and averaged over about 0.1 eV, is highest (2.15) at −0.90 eV. Within 1.5 eV of the Fermi level it is lowest (0.13) at +1.40 eV."]}, "run_times": {"this_property": ["Our DFT code, r²SCAN single point with density of states (24 atoms, 243 k-points, 867-point k-mesh for the density of states, spin-polarised): 1.7 min on 16 vCPUs (AMD EPYC)."]}}